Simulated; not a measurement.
{"formula": "Ca2ScRuO6", "space_group": "P2_1/c", "property": "electric field gradients and quadrupole couplings", "method": {"name": "r²SCAN", "program": "dft", "known_error": "In our tests on 74 crystals, none a known magnet or with a U, 83 quadrupole couplings lay typically 10% from the measured ones, but small ones can be far off, and in four salts with nearly degenerate d orbitals Fe's Mössbauer splittings were mostly 1.6 to 3 times too large."}, "notes": ["The gradients are for atoms at rest. Vzz is the tensor's principal value of largest size. A coupling is the size of eQVzz/h, for the isotope's tabulated quadrupole moment Q (Stone, IAEA, INDC(NDS)-0833, 2021). A site's number counts its element's sites in the structure's order.", "The gradients are those of the magnetic state, whose order, uneven filling of the orbitals or slight distortion can give a site a gradient or an asymmetry that the structure's symmetry forbids. Where it makes a site's atoms differ, the largest is given. An NQR line leaves out the hyperfine field of that order, which would split it.", "The remaining notes are on the crystal's structure and ground state.", "r²SCAN can choose the wrong magnetic order, or give one to a crystal that really has none."], "caution": "The crystal's structure or ground state is in some doubt; see the notes after the results.", "values": {"sites": {"Ca": {"Vzz_1e21_V_per_m2": -2.23, "asymmetry": 0.09, "isotope": "43Ca", "quadrupole_coupling_size_MHz": 2.2, "highest_NQR_line_MHz": 0.47}, "Sc": {"Vzz_1e21_V_per_m2": -0.63, "asymmetry": 0.33, "Vzz_axis": "at 29° to its shortest bond (to O)", "isotope": "45Sc", "quadrupole_coupling_size_MHz": 3.35, "highest_NQR_line_MHz": 0.709}, "Ru": {"Vzz_1e21_V_per_m2": -0.94, "asymmetry": 0.63, "isotope": "101Ru", "quadrupole_coupling_size_MHz": 10.5, "highest_NQR_line_MHz": 2.95}, "O1": {"Vzz_1e21_V_per_m2": 6.16, "asymmetry": 0.1, "isotope": "17O", "quadrupole_coupling_size_MHz": 3.81, "highest_NQR_line_MHz": 1.14}, "O2": {"Vzz_1e21_V_per_m2": 5.9, "asymmetry": 0.31, "isotope": "17O", "quadrupole_coupling_size_MHz": 3.65, "highest_NQR_line_MHz": 1.08}, "O3": {"Vzz_1e21_V_per_m2": 6.15, "asymmetry": 0.34, "isotope": "17O", "quadrupole_coupling_size_MHz": 3.8, "highest_NQR_line_MHz": 1.12}}}, "structure": {"cell": {"a": 5.436, "b": 5.6, "c": 9.466, "beta": 124.83}, "sites": [["Ca", "4e", 0.2629, 0.0534, 0.7497], ["Sc", "2a", 0, 0, 0], ["Ru", "2d", 0.5, 0, 0.5], ["O", "4e", 0.1656, 0.0298, 0.2589], ["O", "4e", 0.2586, 0.6962, 0.0476], ["O", "4e", 0.358, 0.2127, 0.0504]], "relaxed_in": "r²SCAN", "starting_structure": "a calculated one from the Alexandria database"}, "ground_state": {"method": "r²SCAN", "program": "dft", "energy_above_hull_meV_per_atom": 0, "magnetic_order": "antiferromagnetic"}, "notes_on_the_results": {"notes": ["The remaining notes are on the crystal's structure and ground state.", "Without a U, the gap in r²SCAN of a compound with moments on an open d shell can be several times too narrow.", "The ground state leaves out spin–orbit coupling, which is strong on Ru, and can change or remove the moments, and with them the order and any gap."]}, "run_times": {"this_property": ["r²SCAN single point with electric field gradients (20 atoms, 168 k-points, spin-polarised): 38 s on 16 vCPUs (AMD EPYC)."]}}